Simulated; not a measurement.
{"what": "Modifying a surface, as before an etch: added N, on bare NiSi(010), in the setting Pnma, whose b is the shortest axis", "coverage": "1 N atom in the cell, which is 0.9 per nm², or 1/4 for each (1×1) cell of the unreconstructed face", "series": "The coverage changes, through 1, 4, 8, 12 and 16 in the cell.", "method": "Plane-wave PAW DFT in our DFT code, with a smooth cutoff centred on 570 eV, a shifted 3×3 mesh, a dipole correction, and Gaussian smearing of 0.2 eV, extrapolated to zero. Slabs and gases were relaxed in r²SCAN+rVV10. RPBE and rev-vdW-DF2 are single points on the r²SCAN+rVV10 structures and lattice, and of those only rev-vdW-DF2 has dispersion. The cell keeps the untreated lattice, so a modified layer can be strained. Energies have no zero-point, thermal or spin–orbit terms, and none is a barrier. Each slab's energy had a search for lower electronic states, spin-polarised ones included. Each gas is the lowest of a few shapes, in each functional's own lowest spin, which needn't be the measured ground state.", "starting_surface": "Ni₄₀Si₄₀, over 112.9 Å². The slab was cut from the bulk crystal, with 5 atomic layers. The lowest 2 are held at the bulk's places. This five-layer slab takes a (1×2) distortion of up to 0.5 Å, which is calculated and not a measured one, and an adsorbate can change it.", "search": "Basin hopping with short anneals, on the learned potentials PET-MAD-XS and PET-MAD-S (1.6), which have no spin, tried 4,524 structures, with the added atoms on the surface, in its bonds and beneath it. The lowest structures with other added elements were also tried here, first on a learned potential. The surface's own atoms could move, but none was added or lost. A structure didn't count if a molecule had come off, if two like added atoms had bonded, if one lay among the held atoms, or if it stood over 6 Å above the starting top. DFT calculated 15 of them and relaxed 6, with PET-MAD-S choosing the optimiser's steps. DFT ranked them without spin, apart from the few that had a search for lower states, and then tried 11 of the others again with spin. The lowest in this cell needn't be the real surface's form, nor one that it can reach.", "known_errors": "This surface's values haven't been checked against measurements. On elemental metals, r²SCAN+rVV10 overbound 14 measured adatoms by a mean 12% of their bonds (0.41 eV), and RPBE erred by 5%. Against nine measured enthalpies of reactions among main-group gases, the bare electronic energies were off by a mean 2% (0.16 eV) in r²SCAN+rVV10, 8% in RPBE, 5% in rev-vdW-DF2 and 2% in HSE06. Against four of tungsten's fluorides, which also lack spin–orbit coupling, r²SCAN+rVV10 overbound by a mean 7% (0.9 eV). Removal energies haven't been checked against measurements, and aren't etch rates. They can jump by several eV between coverages, with how well the hole heals. Of about 1,600 whose remaining atoms another calculation also reached, a fifth were over 10% lower with the rest in its lowest known form. RPBE's removal energies can be far below the others'. In one test each on Si, TiN and HfO₂, relaxing the slabs in RPBE at its own volume raised them by 1, 5 and 19% (up to 0.65 eV), which closed under a fifth of that difference. A second search, twice as hard and from another seed, ended over 0.05 eV a cell above or below the first in 3 of 78 plain overlayers, and in 33 of 76 rebuilt layers. Those 33 differed by a median 3% of the mean reaction energy (0.04 eV), and four by over 10%. On the same structures and one k-point, VASP differed from our DFT code by a mean 0.7% in both 173 reaction energies (0.01 eV) and 100 removal energies (0.03 eV). Lower structures can still have been missed. A rebuilt layer's shift of levels depends on the structure that its search ended in, which all the methods share. In 76 such layers a second search moved it by a mean 22% (0.24 eV) in r²SCAN+rVV10, and by up to 2 eV, with a change of sign. It moved 78 plain overlayers' shifts by a mean 4%, and seven of those by 0.05 to 0.5 eV.", "lowest_structure_in_r²SCAN+rVV10": "Back bonds broken in the cell: 7. Added atoms that lie beneath a neighbour: 0. Atoms other than H, N, O, S and halogens that lie over 1.2 Å from the starting places that they best match: 1 Ni (up to 2.2 Å) and 1 Si (up to 2.2 Å). New bonds among the surface's own atoms: 2 Si–Si and 3 Ni–Si.", "reaction_energies_eV (negative is downhill)": [{"reaction": "1/2 N₂(g) → N(surface)", "mean_from_the_starting_surface": {"RPBE": -0.53, "rev-vdW-DF2": -0.99}, "methods_on_its_sign": "they agree"}, {"reaction": "N(g) → N(surface)", "mean_from_the_starting_surface": {"r²SCAN+rVV10": -5.99, "RPBE": -5.59, "rev-vdW-DF2": -6.14}, "methods_on_its_sign": "they agree"}, {"reaction": "NH₃(g) → N(surface) + 3/2 H₂(g)", "mean_from_the_starting_surface": {"RPBE": 0.27, "rev-vdW-DF2": -0.15}, "methods_on_its_sign": "they disagree, though the two with dispersion agree"}], "taking_off_an_atom": {"about": "The energy to take one atom of the surface into the gas, alone or with ligands from within 5 Å. PET-MAD-S ranked up to 12 unlike atoms that have enough within that reach, mostly with only their own and the nearest others, and DFT relaxed what the easiest of those left behind. That had no further search, so each value is an upper bound on its reaction's energy in this cell. A lone atom was taken from a modified site. Bonds and moves are net changes, since a like atom can drop into the hole. Only these products were tried.", "from_this_surface": [{"leaves_as": "Ni(g)", "its_unpaired_electrons_in_r²SCAN+rVV10": 2, "energy_eV": {"RPBE": 5.41, "rev-vdW-DF2": 6.16}, "methods_on_the_sign": "they agree", "bonds_cut": {"Ni–Si": 4, "Ni–N": 1}, "atoms_tried": 2, "largest_move_of_the_rest_Å": 0.31}], "from_the_starting_surface": [{"leaves_as": "Ni(g)", "its_unpaired_electrons_in_r²SCAN+rVV10": 2, "energy_eV": {"r²SCAN+rVV10": 5.79, "RPBE": 5.2, "rev-vdW-DF2": 5.89}, "methods_on_the_sign": "they agree", "bonds_cut": {"Ni–Si": 4}, "atoms_tried": 3, "largest_move_of_the_rest_Å": 0.39, "with_the_rest_in_its_lowest_known_form": {"about": "Another calculation reached a lower structure of the remaining atoms, by taking NiO off the surface with added O (1 in the cell). Getting there from this one may take several hops, which weren't calculated.", "energy_eV": {"r²SCAN+rVV10": 5.63, "RPBE": 5.11, "rev-vdW-DF2": 5.75}}}]}, "the_modified_layer": {"about": "All in r²SCAN+rVV10, as means over each group. For the surface's own atoms, two numbers are the values before and after the modification. Bonds are judged by distance. A back bond joins two of the starting surface's atoms, other than H and terminal groups, and counts as broken once it's 25% longer or another atom has gone into it. ICOHP (more negative for a stronger covalent bond, and not a bond energy) and the bond order ICOBI come from our DFT code's own, still provisional projection, and compare only between bonds of the same elements. Bader's charges are left out where their basins are in doubt. Löwdin's depend on the projection, and show only trends.", "added_atoms": [{"atoms": "1 N, bonded to 2 Ni and 2 Si", "height_over_those_Å": 0.92, "Bader_charge_e": -2.01, "Löwdin_charge_e": -0.88, "N–Ni": {"length_Å": 2.113, "range_Å": [1.96, 2.26], "ICOHP_eV": -1.48, "ICOBI": 0.21}, "N–Si": {"length_Å": 1.738, "ICOHP_eV": -8.54, "ICOBI": 0.94}}], "lowest_and_highest_added_atom_over_the_starting_top_Å": [0.53, 0.53], "mean_distance_to_the_nearest_like_added_atom_Å": {"N": 10.18}, "the_surface's_atoms": [{"atoms": "2 Ni, bonded to 1 N of the added atoms", "rise_Å": 0.14, "Bader_charge_e": [-0.48, -0.33], "change_of_Löwdin_charge_e": 0.05, "back_bonds_an_atom": {"before": 5.5, "kept": 5.0, "broken": 0.5}, "kept_back_bonds": {"to": "Si", "length_Å": [2.32, 2.333], "ICOHP_eV": [-1.94, -1.87], "ICOBI": [0.292, 0.289]}}, {"atoms": "2 Si, bonded to 1 N of the added atoms", "rise_Å": 0.14, "Bader_charge_e": [0.3, 1.16], "change_of_Löwdin_charge_e": 0.48, "back_bonds_an_atom": {"before": 5.0, "kept": 4.0, "broken": 1.0, "new": {"Si": 0.5}}, "kept_back_bonds": {"to": "Ni", "length_Å": [2.386, 2.376], "ICOHP_eV": [-1.83, -1.81], "ICOBI": [0.298, 0.286]}}], "broken_back_bonds_in_the_cell": 7}, "levels_eV": {"work_function_before_and_after": {"r²SCAN+rVV10": [4.78, 4.91], "RPBE": [4.55, 4.67], "rev-vdW-DF2": [4.87, 4.99]}, "its_change": {"RPBE": 0.12, "rev-vdW-DF2": 0.12}}, "other_structures": {"others_that_r²SCAN+rVV10_relaxed_to_within_0.01_to_0.2_eV_a_cell": 3, "some_with_other_sites_or_bonds (which needn't be the next lowest)": [{"r²SCAN+rVV10_energy_above_this_one_eV_a_cell": 0.11, "added_atoms": "1 N bonded to 1 Ni and 2 Si. Broken bonds of the surface's own: 8. New ones: 5."}]}, "structure": {"about": "Relaxed in r²SCAN+rVV10, in Cartesian Å, and without its 32 deepest atoms.", "cell": [[10.179, 0.0, 0.0], [0.0, 11.095, 0.0], [0.0, 0.0, 26.0]], "added": ["N 0.14 7.41 9.14"], "others": ["Si 5.09 4.24 9.08", "Ni 3.77 2.39 9.00", "Si 4.05 6.63 8.79", "Si 1.80 7.77 8.77", "Si 4.26 0.22 8.70", "Si 9.35 6.04 8.68", "Ni 7.33 5.02 8.68", "Si 6.76 7.58 8.68", "Si 1.58 2.60 8.63", "Ni 4.98 9.08 8.58", "Ni 7.49 9.80 8.56", "Si 9.15 0.18 8.56", "Ni 10.10 9.26 8.54", "Ni 2.47 9.91 8.52", "Ni 2.76 4.63 8.50", "Ni 9.98 3.91 8.47", "Si 8.24 3.24 7.27", "Ni 10.13 1.73 7.18", "Ni 2.58 1.07 7.11", "Si 5.99 10.56 7.09", "Si 0.90 10.66 7.08", "Ni 7.66 1.01 7.04", "Si 0.97 5.08 7.03", "Ni 5.15 1.61 6.97", "Si 8.52 8.74 6.94", "Si 3.58 3.25 6.94", "Si 5.97 5.11 6.92", "Si 3.47 8.76 6.91", "Ni 2.60 6.61 6.90", "Ni 0.06 7.24 6.89", "Ni 5.14 7.24 6.84", "Ni 7.69 6.62 6.82", "Ni 10.09 3.79 5.43", "Si 1.60 2.27 5.41", "Si 9.25 0.52 5.39", "Si 6.74 2.27 5.38", "Ni 7.59 4.46 5.36", "Ni 10.13 9.42 5.36", "Ni 2.47 10.08 5.35", "Ni 2.48 4.48 5.34", "Si 4.16 0.47 5.34", "Ni 7.59 10.07 5.32", "Ni 5.03 9.39 5.31", "Ni 5.06 3.77 5.31", "Si 1.61 7.90 5.30", "Si 9.29 5.95 5.30", "Si 4.18 5.94 5.27", "Si 6.72 7.91 5.26"]}, "run_times": ["r²SCAN+rVV10 relaxation of the starting surface in our DFT code, with other functionals' single points (80 atoms): 3,146 s on 16 vCPUs (Intel Xeon).", "r²SCAN+rVV10 relaxations of a gas in our DFT code, with other functionals' single points, 5 runs (1 to 4 atoms): 29 to 468 s each on 8 vCPUs (AMD EPYC, Intel Xeon).", "r²SCAN+rVV10 relaxations with the treatment undone, in our DFT code (80 atoms): 75 s on 32 vCPUs (AMD EPYC).", "r²SCAN+rVV10 relaxations of the surfaces that products leave behind, in our DFT code, with other functionals' single points, 2 runs (79 to 80 atoms): 815 to 3,345 s each on 32 vCPUs (Intel Xeon).", "basin hopping on the learned potentials PET-MAD-XS and PET-MAD-S (1.6), 2 runs (81 atoms): 883 to 904 s each on 16 vCPUs (Intel Xeon).", "r²SCAN+rVV10 relaxations of a coverage's candidates in our DFT code, with other functionals' single points, 2 runs (81 atoms): 2,543 to 3,005 s each on 32 vCPUs (Intel Xeon).", "relaxations with a learned potential, and not DFT (81 atoms): 1 s on one shared H100."]}